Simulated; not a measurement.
{"formula": "V2Te2O9", "space_group": "Fdd2", "property": "Seebeck coefficient against doping and temperature", "of": {"carriers": "holes"}, "method": {"name": "Boltzmann equation at a constant relaxation time, on r²SCAN's bands with spin–orbit coupling", "program": "The DFT code and BoltzTraP2 26.3.1", "known_error": "In our only tests with gaps over 1 eV in r²SCAN, on three oxides and TiCoSb, whose gaps reach 2.2 eV, it fell short of all 14 measured coefficients, typically by a third. Our checks add no k-points between the lines that a note describes, so a value can occasionally be off by several times what they show, above all where many bands cross near an edge, as in a supercell."}, "notes": ["Each mass is that of one parabolic band with as many holes and the same conductivity or Seebeck coefficient.", "The values without an axis are for grains of all orientations side by side.", "While one sign of carrier conducts, the coefficient depends on how the relaxation time changes with energy, and not on its length. The second set of values has scattering in proportion to the density of states, which in doped crystals missed measurements by more, nearly always falling short, and sometimes had the wrong sign.", "The highest power factor is sought among the dopings of 10¹⁷ to 10²¹ per cm³ that give the coefficient the carriers' own sign, and leave the Fermi level within 0.5 eV of the gap.", "Doping only moves the Fermi level in the static crystal's bands, which is crude at 10²¹ per cm³. Phonon drag and polarons are left out, and whether the crystal can be so doped or so heated isn't calculated.", "The remaining notes are on the crystal's structure and ground state.", "In our tests on thirteen oxides of pentavalent V, the gap in r²SCAN was from 13% narrower than the measured one to 30% wider, and more often wider."], "structure": {"cell": {"a": 6.82, "b": 28.246, "c": 7.191}, "sites": [["V", "16b", 0.0518, 0.1594, 0], ["Te", "16b", 0.0668, 0.2024, 0.4535], ["O", "8a", 0, 0, 0.1203], ["O", "16b", 0.0036, 0.0961, 0.2053], ["O", "16b", 0.0221, 0.3055, 0.7089], ["O", "16b", 0.035, 0.108, 0.8248], ["O", "16b", 0.1053, 0.2022, 0.8634]], "relaxed_in": "r²SCAN", "starting_structure": "a measured one from the Crystallography Open Database"}, "values": {"net_doping_per_cm3": [1e+18, 1e+19, 1e+20, 1e+21], "seebeck_coefficient_microvolt_per_K": {"300 K": [687, 489, 292, 106], "600 K": [746, 548, 349, 151], "900 K": [776, 578, 379, 180]}, "seebeck_coefficient_with_scattering_by_density_of_states_microvolt_per_K": {"300 K": [656, 458, 260, 75], "600 K": [720, 522, 324, 130], "900 K": [758, 559, 361, 164]}, "seebeck_coefficient_by_axis_microvolt_per_K": {"a": {"300 K": [689, 490, 293, 105], "600 K": [743, 545, 346, 147], "900 K": [770, 572, 373, 173]}, "b": {"300 K": [754, 555, 358, 155], "600 K": [792, 594, 395, null], "900 K": [null, null, null, null]}, "c": {"300 K": [670, 471, 274, 88], "600 K": [733, 534, 336, 142], "900 K": [772, 574, 376, 180]}}, "conductivity_over_relaxation_time_1e18_per_ohm_m_s": {"300 K": [0.008, 0.08, 0.79, 7.0], "600 K": [0.0062, 0.061, 0.61, 5.4], "900 K": [0.0048, 0.048, 0.47, 4.2]}, "conductivity_over_relaxation_time_by_axis_1e18_per_ohm_m_s": {"a": {"300 K": [0.015, 0.15, 1.5, 13], "600 K": [0.011, 0.11, 1.1, 9.9], "900 K": [0.0086, 0.086, 0.85, 7.6]}, "b": {"300 K": [0.0017, 0.017, 0.18, 2.3], "600 K": [0.0021, 0.021, 0.21, null], "900 K": [null, null, null, null]}, "c": {"300 K": [0.0074, 0.074, 0.72, 5.6], "600 K": [0.005, 0.05, 0.49, 4.1], "900 K": [0.0037, 0.037, 0.36, 3.2]}}, "fermi_level_below_the_valence_band_top_eV": {"300 K": [-0.15, -0.09, -0.03, 0.06], "600 K": [-0.35, -0.23, -0.11, 0.03], "900 K": [-0.57, -0.39, -0.21, -0.02]}, "conductivity_mass_in_electron_masses": {"300 K": [3.5, 3.5, 3.6, 4.0], "600 K": [4.6, 4.6, 4.6, 5.2], "900 K": [5.9, 5.9, 6.0, 6.7]}, "seebeck_mass_in_electron_masses": {"300 K": [4.5, 4.5, 4.4, 3.9], "600 K": [3.5, 3.5, 3.5, 3.1], "900 K": [3.0, 3.0, 3.0, 2.7]}, "highest_power_factor_over_relaxation_time_1e10_W_per_m_K2_s": {"300 K": 9.6, "600 K": 13, "900 K": 14}, "doping_at_that_power_factor_per_cm3": {"300 K": 4e+20, "600 K": 7e+20, "900 K": 9e+20}, "seebeck_coefficient_at_that_power_factor_microvolt_per_K": {"300 K": 168, "600 K": 188, "900 K": 194}, "gap_of_these_bands_eV": 2.53}, "ground_state": {"method": "r²SCAN", "program": "dft", "energy_above_hull_meV_per_atom": 0, "magnetic_order": "none"}, "notes_on_the_results": {"notes": ["The bands have a gap of 2.53 eV, against a gap of 2.53 eV without spin–orbit coupling.", "The sums count the calculated bands' states within 1.2 eV of the band edges, with BoltzTraP2's limit on the Fermi function's argument (fd._FD_XMAX) set to 60. For the second set, our script finds the mean squared velocity at each energy in bins of 0.005 meV, on up to eight randomly shifted k-meshes.", "BoltzTraP2 interpolated the bands from 401 k-points that symmetry leaves distinct, and misses further points near the edges by about 1 meV. The crystal's lattice planes lie up to 14.1 Å apart, so each k-point near a band edge was put on a line of 16 across the zone, at right angles to those planes. As a check, the sums were repeated with lines of half as many, and with a Fourier series that is smoother from one line to the next, each time with other random shifts. That changes the given tables of Seebeck coefficients and conductivities by 5% or less, with a coefficient's size taken as at least 86 μV/K and at most 500. Any that it changes by over 5%, or doesn't give, is null, as is an axis's coefficient wherever its conductivity is. So is any mass or power factor that rests on one, or itself changes by over 10%, or whose best doping isn't settled."]}, "run_times": {"this_property": ["r²SCAN+SOC single point with band energies, 2 runs (26 atoms, 25 k-points): 58 s (bands at 33 k-points) and 2.3 min (bands at 73 k-points) on 16 vCPUs (Intel Xeon).", "r²SCAN+SOC single point with band energies, 2 runs (26 atoms, 25 k-points): 8.3 min (bands at 162 k-points) and 9.5 min (bands at 163 k-points) on 16 vCPUs (Intel Xeon).", "BoltzTraP2, band interpolation and Boltzmann transport, 3 runs (26 atoms, 48 bands): from 30 s (223 irreducible k-points) to 54 s (401 irreducible k-points) on 4 vCPUs (AMD EPYC), summing to 2.2 min.", "Together these used 5.8 vCPU-hours."]}}